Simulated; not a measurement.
{"formula": "C7H9N", "space_group": "Fdd2", "property": "spin–orbit splittings at the band edges", "method": {"name": "r²SCAN with spin–orbit coupling", "program": "dft", "known_error": "In our tests on 11 semiconductors with no atom heavier than tellurium, r²SCAN's split-off energies were typically 5% under the measured ones (in Carrier and Wei, arXiv:cond-mat/0403409), while its gaps are usually too narrow, and its spin splittings have had only one test against measurement (Sakano et al., arXiv:1205.3005)."}, "notes": ["The bands, and so the gap, were made self-consistent with spin–orbit coupling, with no atom moved.", "Coordinates of k are in the reciprocal axes of the conventional cell.", "The remaining notes are on the crystal's structure and ground state.", "In a crystal of molecules, the gap in r²SCAN+rVV10 was typically 35 to 45% narrower than by G₀W₀ in our tests."], "values": {"r²SCAN_gap_without_the_coupling_eV": 4.21, "r²SCAN_gap_with_the_coupling_eV": 4.21, "valence_top_at": "near k = (0.02, 0.06, 0.48)", "conduction_bottom_at": "Γ", "valence_spin_splitting_meV": 0, "conduction_spin_splitting_meV": 0, "conduction_spin_splitting_coefficient_α_eV_Å": "under 0.05"}, "structure": {"cell": {"a": 13.557, "b": 14.45, "c": 6.193}, "sites": [["C", "8a", 0, 0, 0], ["C", "16b", 0.0206, 0.0805, 0.886], ["C", "16b", 0.0196, 0.078, 0.6609], ["C", "16b", 0.039, 0.1622, 0.5267], ["H", "8a", 0, 0, 0.1756], ["H", "16b", 0.0376, 0.1445, 0.9695], ["H", "16b", 0.0306, 0.3108, -0.0367], ["H", "16b", 0.0852, 0.1446, 0.3882], ["H", "16b", 0.0754, 0.2166, 0.6191], ["N", "8a", 0, 0, 0.552]], "relaxed_in": "r²SCAN+rVV10", "starting_structure": "a measured one from the Crystallography Open Database"}, "ground_state": {"method": "r²SCAN+rVV10", "program": "dft", "energy_above_hull_meV_per_atom": 123, "magnetic_order": "none"}, "notes_on_the_results": {"notes": ["Without the coupling, neither edge is a threefold level that lies clear of the other bands, so no split-off energy is given.", "Spins at the valence edge: the band's two branches lie within 1 meV of each other. The edge is a valley away from the k-points at which time reversal makes them meet, so it has no linear coefficient.", "Spins at the conduction edge: the band's two branches lie within 1 meV of each other. Near Γ they have no splitting that is linear in k, or one with a coefficient under 0.05 eV Å.", "The remaining notes are on the crystal's structure and ground state.", "Its volume ends 6% smaller than in the measured structure from which it began. The calculation leaves out thermal and zero-point expansion."]}, "run_times": {"this_property": ["r²SCAN single point (34 atoms, 32 k-points): 11 s on 4 vCPUs (AMD EPYC).", "r²SCAN single point (34 atoms, 160 k-points): 10 s on 16 vCPUs (AMD EPYC).", "r²SCAN single point with band energies, 2 runs (34 atoms, 32 k-points): 9 s (bands at 63 k-points) and 13 s (bands at 49 k-points) on 16 vCPUs (AMD EPYC).", "r²SCAN+SOC single point with band energies (34 atoms, 32 k-points, with a search for the band edges over many further k-points): 35 s on 16 vCPUs (AMD EPYC).", "Together these used 19 vCPU-minutes."]}}